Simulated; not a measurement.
{"formula": "BaSnGe3O9", "space_group": "P-6c2", "property": "dielectric response", "method": {"name": "r²SCAN perturbation theory, at 0 K", "program": "dft", "known_error": "In our tests against measurements, in r²SCAN, electronic permittivities of main-group and closed-shell compounds were typically 4% too high (65 crystals), and static ones under 20 were 4% off (85, mostly measured at room temperature)."}, "notes": ["The indices and the reflectance, at normal incidence, hold well below the gap and above the vibrations, and the polarisability is by Clausius and Mossotti's relation. A single permittivity is a mean over directions, and the single index and the reflectance follow from the mean electronic permittivity. The principal indices are listed lowest first, and the birefringence is their spread.", "Tensors have x along a and y in the plane of a and b, and a Born tensor is that of the atom at its site's listed position, with a row for each direction of the field. An element's sites are numbered in the structure's order.", "The listed frequencies are harmonic, at Γ and transverse, with each degenerate set given once. Stability away from Γ wasn't calculated.", "The static permittivity is for a cell that keeps its shape, so it leaves out any part from a piezoelectric strain.", "The values leave out spin–orbit coupling.", "The remaining notes are on the crystal's structure and ground state.", "The gap in r²SCAN is typically 20 to 30% too narrow, by our tests."], "values": {"static_permittivity": 8.83, "electronic_permittivity": 3.03, "ionic_permittivity": 5.8, "refractive_index": 1.74, "principal_refractive_indices": [1.738, 1.743, 1.743], "birefringence": 0.005, "reflectance_below_the_gap": 0.073, "electronic_polarisability_Å3_per_formula_unit": 20.6, "static_permittivity_tensor": [[8.02, 0, 0], [0, 8.02, 0], [0, 0, 10.5]], "electronic_permittivity_tensor": [[3.04, 0, 0], [0, 3.04, 0], [0, 0, 3.02]], "born_charges_e": [{"site": "Ba", "mean": 2.75, "tensor": [[2.95, 0, 0], [0, 2.95, 0], [0, 0, 2.34]]}, {"site": "Sn", "mean": 4.2, "tensor": [[3.95, 0, 0], [0, 3.95, 0], [0, 0, 4.68]]}, {"site": "Ge", "mean": 3.3, "tensor": [[2.99, 0.04, 0], [0.31, 3.71, 0], [0, 0, 3.19]]}, {"site": "O1", "mean": -1.8, "tensor": [[-1.44, 0.41, 0], [0.39, -2.88, 0], [0, 0, -1.08]]}, {"site": "O2", "mean": -1.91, "tensor": [[-1.69, -0.21, 0.7], [-0.23, -1.8, 0.27], [0.63, 0.2, -2.23]]}], "infrared_active_frequencies_cm-1": [54, 97, 109, 131, 169, 205, 229, 229, 266, 296, 313, 397, 426, 455, 540, 545, 759, 782, 802, 890, 895], "permittivity_that_each_adds": [1.27, 1.0, 0.27, 0.04, 0.06, 0.15, 0.83, 0.08, 0.12, 0.73, 0.03, 0.13, 0.14, 0.03, 0.01, 0.27, 0.22, 0.27, 0.11, 0.03, 0.01], "other_optical_frequencies_cm-1": [59, 66, 87, 113, 144, 145, 148, 158, 162, 177, 207, 209, 223, 248, 279, 321, 344, 369, 380, 418, 451, 453, 474, 481, 503, 504, 767, 812, 817, 825, 866, 893, 916], "highest_polar_longitudinal_frequency_cm-1": 911}, "measured": ["The measured static permittivity is 8.53, by microwave dielectric measurement (Du et al., Journal of the Chinese Ceramic Society, 2023).", "A static permittivity can change greatly with temperature where a phonon is soft.", "Measured: highest zone-centre phonon 904 cm⁻¹ (powder, Raman)."], "structure": {"cell": {"a": 6.927, "c": 10.302}, "sites": [["Ba", "2a", 0, 0, 0], ["Sn", "2c", "1/3", "2/3", 0], ["Ge", "6k", 0.4453, 0.0389, 0.25], ["O", "6k", 0.3979, 0.268, 0.25], ["O", "12l", 0.0989, 0.4092, 0.1091]], "relaxed_in": "r²SCAN", "starting_structure": "a measured one from the Crystallography Open Database"}, "ground_state": {"method": "r²SCAN", "program": "dft", "energy_above_hull_meV_per_atom": 7, "magnetic_order": "none"}, "notes_on_the_results": {"notes": ["Of the 5.80 that the ions add to the mean permittivity, 1.27 comes from the vibration at 54 cm⁻¹ (kinetic energy 76% Ba), 1.00 from that at 97 cm⁻¹ (69% Ba and 20% Ge) and 0.83 from that at 229 cm⁻¹ (52% Sn and 46% O). The polar vibrations' mean frequency, weighted by what each adds and taken over inverse squares, is 97 cm⁻¹.", "The lowest optical vibration's kinetic energy is 76% Ba, and the highest one's 85% O and 15% Ge."]}, "run_times": {"this_property": ["r²SCAN DFPT Γ-point phonons, permittivity and Born charges with their ground state (28 atoms, 48 k-points, further k-points of its own for the field's response): 2.0 min on 16 vCPUs (AMD EPYC)."]}}